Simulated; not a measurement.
{"formula": "Y3ScS4", "space_group": "Cmmm", "property": "optical response and colour of a metal", "method": {"name": "r²SCAN", "program": "dft", "known_error": "In our tests on 21 metals, its reflectance near 633 nm missed the measured one by 4 percentage points in the median, but by 19 to 28 in copper, TiN and AuAl₂, and in an earlier test by 38 in VN."}, "notes": ["The spectrum is that of independent particles, without local fields or spin–orbit coupling. The free electrons' damping isn't calculated, but taken as 0.1 eV. The transitions between bands are smeared by 0.1 eV, and their lifetimes, which would smooth peaks and dips, are left out.", "A reflectance is a flat surface's at normal incidence, and the colour is that of its mirror reflection in daylight. They and ε are means over polarisations. The film is free-standing and has that mean ε, and the sunlight is AM1.5G. The sphere is far smaller than the wavelength, and a value for a range is a mean over photon energy.", "The lowest plasmon is taken as the first energy at which ε₁ rises through zero with an ε₂ under 2, or under 5 if that zero is sharp. The strongest peak of energy loss can lie far higher."], "values": {"unscreened_plasma_energy_of_free_electrons_eV": 6.28, "polarisation_of_plasmon_and_onset": "none, as they are those of the mean ε", "lowest_plasmon_eV": 2.98, "interband_onset_eV": null, "width_of_clear_window_above_plasmon_eV": 0.0, "reflectance_percent": {"450 nm": 36, "550 nm": 75, "633 nm": 85, "650 nm": 86}, "permittivity_at_633_nm": {"ε1": -7.1, "ε2": 1.8}, "interband_ε2": {"0.5 eV": 9.1, "0.75 eV": 3.4, "1 eV": 2.3, "1.25 eV": 2.0, "1.5 eV": 1.7, "2 eV": 1.3, "3 eV": 1.2, "5 eV": 3.5}, "plasmonic_quality_−ε1/ε2_at_633_nm": 3.9, "colour_CIELAB": {"L*": 89, "a*": -4, "b*": 35, "C*": 35}, "sunlight_absorbed_by_an_opaque_piece_percent": 22, "daylight_through_a_10_nm_film_percent": 78, "width_of_hyperbolic_range_eV": 0.0, "absorption_of_a_small_sphere_in_water_um2_per_um3": {"400 to 700 nm": 65, "700 to 1350 nm": 2.6}, "mean_interband_ε2_from_800_to_2500_nm": 3.0}, "structure": {"cell": {"a": 7.715, "b": 10.905, "c": 3.857}, "sites": [["Y", "2a", 0, 0, 0], ["Y", "4f", 0.25, 0.25, 0.5], ["Sc", "2b", 0.5, 0, 0], ["S", "4h", 0.2606, 0, 0.5], ["S", "4i", 0, 0.2553, 0]], "relaxed_in": "r²SCAN", "starting_structure": "a calculated one from the Alexandria database"}, "ground_state": {"method": "r²SCAN", "program": "dft", "energy_above_hull_meV_per_atom": 20, "magnetic_order": "none"}, "notes_on_the_results": {"notes": ["The free electrons' plasma energy is 6.28 eV (6.3 along a, 6.3 along b and 6.2 along c). With the transitions between bands, the lowest plasmon lies at 2.98 eV, where the mean ε₁ rises through zero and ε₂, with the free electrons' part, is 1.3. By axis, the lowest plasmons are: 2.98 eV along a, 2.97 eV along b and 3.00 eV along c.", "The mean ε₂ of the transitions between bands is already over 1 at 0.3 eV, the lowest energy that is looked at, so no onset is given. But it falls under 1 higher up. Counting only energies below 5 eV, it stays there longest from 3.29 eV, and that stretch ends at 4.25 eV. It is over 1 at the plasmon, so no clear window, in which it would stay under 1, opens there.", "At 633 nm, depending on the polarisation, it reflects 86% along a, 84% along b and 85% along c, a contrast of 2 points.", "Between 0.5 and 5 eV, a small sphere of it in water absorbs with its most prominent peak at 2.32 eV, where its cross-section for each volume is 164 μm² per μm³ and ε is −3.4 + 1.4i. The sphere's plasmon needs ε₁ near −3.5 and a small ε₂."]}, "run_times": {"this_property": ["r²SCAN single point with independent-particle optics (8 atoms, 384 k-points, 192-point k-mesh for the optics, 103 bands, k·p interpolation between the k-points): 66 s on 4 vCPUs (AMD EPYC)."]}}